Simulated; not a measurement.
{"formula": "Zr3Pd2Zn", "space_group": "P4/mmm", "property": "electric field gradients and quadrupole couplings", "method": {"name": "r²SCAN", "program": "our DFT code", "known_error": "In our tests on 74 crystals, 83 quadrupole couplings of various elements lay typically 10% from the measured ones, and within 25% four times in five, though small ones can be far off."}, "notes": ["The gradients are for atoms at rest. Vzz is the tensor's principal value of largest size. A coupling is the size of eQVzz/h, for the isotope's tabulated quadrupole moment Q (Stone, IAEA, INDC(NDS)-0833, 2021). A site's number counts its element's sites in the structure's order.", "The gradient at Pd is what is left of large parts that cancel. In our repeats of gradients over 0.3 × 10²¹ V/m² that passed our other checks, our DFT code's and VASP's sizes differed by over a quarter at 3 of 36 sites of Pd and 12 of 55 of Pt."], "caution": "Some of these results are doubtful; see the notes after them.", "structure": {"cell": {"a": 3.42, "c": 9.479}, "sites": [["Zr", "1a", 0, 0, 0], ["Zr", "2g", 0, 0, 0.335], ["Pd", "2h", 0.5, 0.5, 0.1664], ["Zn", "1d", 0.5, 0.5, 0.5]], "relaxed_in": "r²SCAN", "starting_structure": "a calculated one from the Alexandria database"}, "values": {"sites": {"Zr1": {"Vzz_1e21_V_per_m2": 0.66, "asymmetry": 0.0, "isotope": "91Zr", "quadrupole_coupling_size_MHz": 2.79, "highest_NQR_line_MHz": 0.837}, "Zr2": {"Vzz_1e21_V_per_m2": 0.71, "asymmetry": 0.0, "isotope": "91Zr", "quadrupole_coupling_size_MHz": 3.03, "highest_NQR_line_MHz": 0.909}, "Pd": {"Vzz_1e21_V_per_m2": -5.09, "asymmetry": 0.0, "isotope": "105Pd", "quadrupole_coupling_size_MHz": 81.2, "highest_NQR_line_MHz": 24.4}, "Zn": {"Vzz_1e21_V_per_m2": 1.33, "asymmetry": 0.0, "Vzz_axis": "along c (towards a neighbouring Pd)", "isotope": "67Zn", "quadrupole_coupling_size_MHz": 3.93, "highest_NQR_line_MHz": 1.18}}}, "ground_state": {"method": "r²SCAN", "program": "our DFT code", "energy_above_hull_meV_per_atom": 75, "magnetic_order": "none"}, "notes_on_the_results": {"notes": ["At Zr1, Zr2 and Pd, a coarser mesh of k-points may change the gradient by up to a quarter, or by 0.04 × 10²¹ V/m² where it is small."]}, "run_times": {"this_property": ["Our DFT code, r²SCAN single point with electric field gradients (6 atoms, 3,468 k-points): 11 s on 16 vCPUs (AMD EPYC).", "Our DFT code, r²SCAN single point with electric field gradients (6 atoms, 1,690 k-points): 16 s on 4 vCPUs (AMD EPYC).", "Together these used 4.0 vCPU-minutes."]}}